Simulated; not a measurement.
{"material": "amorphous SiO₂/largely crystalline HfO₂ with an oxide layer of 50% Hg and 50% Lu", "family": "dipole layers between amorphous silica and largely crystalline hafnia", "design": {"dopant": "Lu", "codopant": "Hg", "share": 50}, "added_cations_1e14_per_cm2": {"Hg": 3.63, "Lu": 3.63}, "method": "Learned potentials made this structure. NEP89 quenched the two films, and PET-MAD relaxed them, and then, with every mass set to 25 u, melted the middle of the stack at 5000 K, held it at 3200 K for 4.5 ps, cooled it to 1400 K in 9 ps and then to 100 K, and relaxed it. r²SCAN at 500 eV (PAW, Γ point, dipole correction) then relaxed it for up to 12 steps, towards 0.12 eV/Å. Atoms tagged 0 stayed where the potentials put them, and those tagged 2 moved as one body. The undoped stacks' and crystalline oxides' values were calculated beforehand in the DFT code, with the same PAW files. A threshold shift is the vacuum step of a blank, which is the same stack with a layer of HfO₂, less this stack's.", "check_against_measurements": "This method missed its check: for six elements, differences between mean shifts were 0.32 V off, where 0.25 was allowed and predicting no change gives 0.44. That supports a large change's direction, and not its size. The other quantities are unchecked. No measured shift was compared for Hg. No measured shift was compared for Lu.", "limits": "There is no silicon channel, gate metal or fixed charge, and the layer was put at the interface by hand. The potentials have no explicit long-range electrostatics. PET-MAD's energies favour large dipoles more than r²SCAN's do, so it probably exaggerates differences between layers. The slab's free faces can set its gap. The melt's height is fixed by an assumed volume for each oxide, which the added thickness mostly repeats.", "note": "This is one small glass. Its step scatters from glass to glass by 0.6 to 1.2 V, depending on the layer, so only the mean of many is a prediction. A state's shares are as the DFT code divides it among the atoms, and another division would give other shares.", "zero_of_the_shifts": "The blank only adds HfO₂ to HfO₂, which should shift nothing, yet its vacuum step lies 0.26 ± 0.05 V from that of the stack with no layer, for an unknown cause. So the zero of these shifts is unsure by about that much, and those from the blank were mostly more negative than the measured ones.", "r2SCAN": {"vacuum_step_hafnia_less_silica_eV": -1.042, "slab_gap_eV": 0.831, "highest_filled_state_shares": {"O": 0.94, "Si": 0.01, "Hf": 0.03, "Lu": 0.01, "Hg": 0.01}, "lowest_empty_state_shares": {"O": 0.49, "Si": 0.01, "Hf": 0.02, "Lu": 0.01, "Hg": 0.47}, "threshold_shift_V": 0.066, "largest_force_left_eV_per_angstrom": 1.886, "dopants": {"Hg": {"effective_coordination_number": 2.16, "oxygen_bond_angstrom": 2.055, "share_of_its_oxygens_on_Si": 0.44, "share_of_its_oxygens_on_Hf": 0.67}, "Lu": {"effective_coordination_number": 5.68, "oxygen_bond_angstrom": 2.197, "share_of_its_oxygens_on_Si": 0.06, "share_of_its_oxygens_on_Hf": 0.88}}, "Si_O_Si_bridges": 45, "oxygens_on_one_Si": 6, "O_O_bonds": 0}, "structure_from_the_learned_potentials": {"cell_angstrom": [10.5, 10.5, 29.0], "elements": "O O O O O O Si O Si Si Si O O O O O Si Si Si O O O O O O Si Si Si O O O Si O O O O Si O O O O Si O O O O Si Si O O Si Si O O Si O O O O O Si Si Si Si O O O Si O O O Si O O Hf O O Hf O Hf O O O Hf O Hf O O O O Hf O Hf Hf Hf Hf O O O O O O Hf O O O Hf O Hf O O O O Hf O O Hf Hf O O O Hf O O Hf O Hf O O O Hf Hf O O O Hf Hf O O O O Hf O O O O O Lu Lu Hg Lu O O O O Hg O Lu Hg O O Hg", "tags": "101110011011010001010010011000100001011110010000100011110011111001010101211122122221221112212111211211222111121122221212211221122111221221112221111111111111111111", "positions_angstrom": [[5.844, 3.038, 11.555], [5.072, 6.774, 6.375], [6.065, 4.237, 9.234], [7.791, 4.589, 11.394], [0.956, 8.241, 11.805], [7.881, 7.636, 6.038], [1.552, 8.604, 6.381], [6.139, 8.694, 10.711], [4.654, 5.066, 9.43], [4.148, 9.952, 6.213], [6.816, 10.094, 11.16], [5.212, 6.478, 10.0], [2.979, 3.093, 6.283], [3.595, 2.076, 12.309], [3.766, 5.393, 8.105], [9.77, 1.144, 8.47], [4.413, 2.364, 6.514], [4.268, 8.324, 14.79], [8.202, 1.289, 8.874], [3.781, 4.22, 10.513], [1.189, 4.68, 7.864], [5.832, 3.13, 6.206], [2.717, 10.105, 11.971], [2.469, 7.542, 7.245], [9.342, 5.638, 5.317], [0.978, 6.68, 11.507], [3.981, 0.579, 11.725], [9.357, 4.074, 5.764], [6.7, 7.83, 8.23], [0.802, 9.751, 7.244], [1.131, 6.455, 9.874], [0.252, 5.694, 8.725], [4.373, 0.968, 5.666], [9.897, 6.681, 7.725], [2.63, 5.498, 5.782], [7.936, 6.89, 10.288], [3.447, 0.871, 8.667], [5.573, 0.337, 11.904], [0.82, 9.978, 9.899], [9.623, 4.916, 9.582], [9.953, 6.131, 11.866], [7.42, 2.819, 6.486], [1.883, 1.278, 8.484], [4.213, 7.104, 13.669], [0.444, 3.66, 5.676], [4.423, 2.023, 8.102], [1.805, 4.212, 6.408], [0.62, 0.262, 8.484], [5.566, 8.006, 15.766], [3.784, 10.035, 7.806], [9.432, 7.019, 6.185], [6.34, 7.835, 6.652], [4.41, 9.757, 14.094], [7.975, 2.566, 9.837], [6.492, 7.449, 9.789], [2.585, 5.57, 15.002], [8.34, 2.939, 5.078], [7.462, 1.465, 7.419], [2.147, 5.957, 12.328], [3.922, 0.691, 10.13], [4.314, 3.484, 11.894], [8.836, 5.644, 10.795], [3.225, 5.791, 13.572], [3.541, 6.37, 6.83], [8.438, 3.956, 7.162], [7.464, 0.128, 9.725], [2.795, 9.296, 5.508], [6.911, 3.578, 10.477], [5.598, 9.187, 6.088], [8.024, 9.997, 12.207], [0.24, 7.899, 5.641], [1.182, 9.798, 11.499], [7.688, 3.077, 21.904], [0.705, 3.13, 18.308], [10.177, 4.891, 18.43], [6.334, 4.95, 19.998], [7.687, 10.078, 21.905], [3.849, 1.323, 22.401], [8.046, 4.466, 15.509], [1.184, 6.572, 23.496], [7.732, 1.325, 23.861], [10.216, 6.574, 22.102], [10.215, 3.074, 22.104], [7.451, 3.22, 19.832], [2.479, 4.823, 23.872], [1.184, 3.072, 23.497], [0.928, 6.563, 18.202], [10.334, 3.837, 13.478], [8.839, 1.458, 20.238], [7.731, 4.825, 23.859], [6.438, 3.072, 23.491], [3.617, 8.259, 20.306], [9.101, 4.824, 22.389], [9.921, 1.517, 18.342], [2.187, 3.084, 19.74], [4.793, 1.42, 18.385], [0.038, 1.323, 23.917], [3.471, 2.975, 18.231], [6.247, 6.45, 17.884], [5.292, 1.322, 23.922], [8.864, 4.796, 20.202], [1.072, 4.874, 19.984], [1.184, 10.072, 23.497], [0.037, 4.824, 23.918], [2.438, 6.576, 21.915], [9.01, 10.082, 18.369], [10.111, 8.28, 18.425], [0.058, 5.157, 16.392], [2.511, 10.024, 19.818], [10.214, 10.072, 22.106], [8.803, 8.279, 20.313], [1.138, 0.939, 19.345], [4.962, 10.073, 22.109], [6.438, 6.572, 23.49], [2.479, 1.326, 23.874], [5.291, 8.322, 23.922], [2.307, 6.576, 19.766], [9.102, 1.323, 22.389], [0.37, 8.607, 16.709], [2.436, 3.077, 21.914], [7.689, 6.577, 21.904], [7.388, 6.659, 19.635], [8.861, 6.629, 18.255], [2.479, 8.325, 23.871], [3.851, 8.322, 22.4], [6.402, 8.534, 19.338], [9.662, 5.289, 14.593], [5.291, 4.823, 23.922], [7.73, 8.324, 23.859], [1.138, 8.516, 19.729], [1.398, 6.922, 16.071], [7.63, 10.04, 19.835], [0.037, 8.322, 23.919], [4.962, 3.073, 22.109], [3.501, 6.537, 18.168], [6.438, 10.072, 23.491], [9.102, 8.323, 22.389], [9.745, 1.474, 16.381], [6.092, 3.058, 18.359], [6.304, 1.025, 19.686], [4.963, 6.572, 22.108], [3.849, 4.822, 22.401], [2.436, 10.079, 21.915], [3.556, 1.356, 20.306], [5.589, 1.217, 16.55], [5.464, 4.392, 16.223], [3.538, 4.79, 20.249], [4.818, 4.804, 18.31], [6.588, 6.068, 15.766], [3.667, 0.878, 15.318], [4.78, 8.172, 17.809], [0.296, 6.941, 14.476], [3.061, 8.201, 15.89], [8.617, 3.197, 18.15], [3.788, 10.11, 18.241], [8.185, 8.372, 13.326], [0.168, 0.129, 12.408], [6.971, 2.926, 16.43], [10.498, 2.012, 12.889], [8.075, 6.656, 14.277], [4.172, 4.522, 13.105], [1.231, 1.52, 15.769]]}, "structure_after_r2SCAN": {"cell_angstrom": [10.5, 10.5, 29.0], "elements": "O O O O O O Si O Si Si Si O O O O O Si Si Si O O O O O O Si Si Si O O O Si O O O O Si O O O O Si O O O O Si Si O O Si Si O O Si O O O O O Si Si Si Si O O O Si O O O Si O O Hf O O Hf O Hf O O O Hf O Hf O O O O Hf O Hf Hf Hf Hf O O O O O O Hf O O O Hf O Hf O O O O Hf O O Hf Hf O O O Hf O O Hf O Hf O O O Hf Hf O O O Hf Hf O O O O Hf O O O O O Lu Lu Hg Lu O O O O Hg O Lu Hg O O Hg", "tags": "101110011011010001010010011000100001011110010000100011110011111001010101211122122221221112212111211211222111121122221212211221122111221221112221111111111111111111", "positions_angstrom": [[5.804, 2.989, 11.54], [5.072, 6.774, 6.375], [6.035, 4.186, 9.205], [7.7, 4.609, 11.346], [0.916, 8.166, 11.79], [7.881, 7.636, 6.038], [1.552, 8.604, 6.381], [6.2, 8.656, 10.75], [4.65, 5.048, 9.418], [4.148, 9.952, 6.213], [6.853, 10.082, 11.138], [5.232, 6.447, 10.003], [2.979, 3.093, 6.283], [3.546, 1.939, 12.213], [3.766, 5.393, 8.105], [9.77, 1.144, 8.47], [4.413, 2.364, 6.514], [4.017, 8.105, 14.666], [8.202, 1.289, 8.874], [3.759, 4.185, 10.482], [1.189, 4.68, 7.864], [5.832, 3.13, 6.206], [2.77, 9.965, 11.716], [2.469, 7.542, 7.245], [9.342, 5.638, 5.317], [0.915, 6.599, 11.513], [4.021, 0.473, 11.636], [9.357, 4.074, 5.764], [6.7, 7.83, 8.23], [0.802, 9.751, 7.244], [1.12, 6.422, 9.89], [0.252, 5.694, 8.725], [4.373, 0.968, 5.666], [9.897, 6.681, 7.725], [2.63, 5.498, 5.782], [7.964, 6.879, 10.223], [3.447, 0.871, 8.667], [5.602, 0.263, 11.958], [0.703, 10.042, 9.968], [9.619, 4.888, 9.564], [9.888, 6.068, 11.875], [7.42, 2.819, 6.486], [1.883, 1.278, 8.484], [4.085, 6.893, 13.586], [0.444, 3.66, 5.676], [4.423, 2.023, 8.102], [1.805, 4.212, 6.408], [0.62, 0.262, 8.484], [5.252, 7.994, 15.72], [3.784, 10.035, 7.806], [9.432, 7.019, 6.185], [6.34, 7.835, 6.652], [4.052, 9.47, 13.754], [7.978, 2.551, 9.853], [6.505, 7.425, 9.779], [2.49, 5.426, 15.02], [8.34, 2.939, 5.078], [7.462, 1.465, 7.419], [2.021, 5.81, 12.344], [4.119, 0.65, 10.057], [4.247, 3.372, 11.828], [8.801, 5.609, 10.754], [3.105, 5.579, 13.561], [3.541, 6.37, 6.83], [8.438, 3.956, 7.162], [7.447, 0.117, 9.696], [2.795, 9.296, 5.508], [6.87, 3.54, 10.457], [5.598, 9.187, 6.088], [8.118, 10.066, 12.137], [0.24, 7.899, 5.641], [1.193, 9.71, 11.498], [7.364, 3.041, 21.682], [0.375, 3.07, 18.095], [9.814, 4.74, 18.217], [6.025, 4.856, 19.836], [7.364, 10.042, 21.682], [3.526, 1.287, 22.179], [7.888, 4.512, 15.394], [0.86, 6.536, 23.274], [7.408, 1.289, 23.639], [9.892, 6.538, 21.88], [9.891, 3.038, 21.882], [7.152, 3.103, 19.586], [2.155, 4.787, 23.65], [0.86, 3.036, 23.275], [0.411, 6.493, 18.118], [10.001, 3.725, 13.34], [8.579, 1.395, 19.982], [7.407, 4.788, 23.637], [6.115, 3.036, 23.269], [3.276, 8.218, 19.996], [8.778, 4.787, 22.166], [9.727, 1.37, 17.999], [1.823, 3.057, 19.553], [4.426, 1.445, 18.306], [-0.286, 1.286, 23.695], [3.11, 2.962, 18.033], [5.741, 6.545, 17.955], [4.968, 1.286, 23.7], [8.518, 4.755, 19.894], [0.695, 4.789, 19.8], [0.861, 10.036, 23.275], [-0.286, 4.788, 23.696], [2.114, 6.54, 21.693], [8.65, 10.002, 18.08], [9.718, 8.207, 18.285], [-0.144, 5.056, 16.207], [2.139, 9.991, 19.624], [9.89, 10.036, 21.883], [8.517, 8.218, 20.054], [0.808, 0.908, 19.189], [4.638, 10.036, 21.887], [6.114, 6.535, 23.268], [2.155, 1.29, 23.651], [4.967, 8.285, 23.7], [1.878, 6.52, 19.59], [8.778, 1.287, 22.167], [0.086, 8.45, 16.571], [2.113, 3.041, 21.692], [7.365, 6.54, 21.682], [7.039, 6.588, 19.507], [8.341, 6.599, 17.883], [2.155, 8.289, 23.648], [3.527, 8.286, 22.177], [6.061, 8.59, 19.272], [9.477, 5.271, 14.424], [4.968, 4.786, 23.7], [7.407, 8.288, 23.636], [0.771, 8.494, 19.523], [1.217, 6.692, 16.059], [7.332, 10.044, 19.636], [-0.287, 8.285, 23.697], [4.639, 3.036, 21.887], [2.966, 6.536, 17.881], [6.115, 10.035, 23.269], [8.778, 8.286, 22.166], [10.144, 0.958, 16.053], [5.74, 3.073, 18.172], [6.035, 1.078, 19.521], [4.639, 6.536, 21.885], [3.526, 4.786, 22.178], [2.113, 10.042, 21.692], [3.238, 1.327, 20.078], [5.145, 1.45, 16.376], [5.327, 4.682, 16.126], [3.166, 4.789, 20.021], [4.438, 4.823, 18.148], [6.679, 6.282, 15.994], [3.835, 0.47, 15.074], [4.384, 8.194, 17.83], [0.264, 6.844, 14.371], [2.681, 8.242, 15.63], [8.31, 2.97, 17.796], [3.402, 10.172, 17.986], [8.156, 8.42, 13.247], [0.422, -0.004, 12.726], [6.601, 3.108, 16.215], [10.423, 1.894, 13.003], [7.973, 6.799, 14.327], [4.012, 4.312, 13.104], [1.069, -0.286, 15.21]]}, "run_times": ["melt and quench of 2 cells with the learned potential PET-MAD, 64 runs (162 atoms): 2,402 to 5,779 s each on 4 vCPUs (AMD EPYC, Intel Xeon).", "r²SCAN relaxation, 122 runs (162 atoms): 155 to 1,559 s each on 16 vCPUs (AMD EPYC, Intel Xeon).", "HSE06 single point, 3 runs (162 atoms): 502 to 911 s each on 16 vCPUs (AMD EPYC, Intel Xeon)."]}